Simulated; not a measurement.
{"formula": "KRhSnO4", "space_group": "Imma", "property": "refractive index and optical absorption", "method": {"name": "r²SCAN by independent particles, moved to HSE06's gap, without excitons, local fields, phonons or spin–orbit coupling", "program": "dft", "known_error": "In our tests on 54 crystals with direct gaps over 1.2 eV, it missed the refractive index measured below the gap by 3% on average, while Abbe numbers were about a quarter too high, and absorption near the edge was often only half the measured."}, "notes": ["If this gap lies between the filled and the empty d levels of Rh, excitations within that shell can absorb light far below it.", "The onsets share the error of HSE06's gap. In our tests on 13 compounds of Ru, Rh or Os without moments, to which it gave under 2.3 eV, HSE06's gap was always wider than the measured one, by 0.35 eV on average.", "Coordinates of k are in the reciprocal axes of the conventional cell.", "The remaining notes are on the crystal's structure and ground state.", "In our tests on compounds of Rh, Ir, Pd, Pt or Au with oxygen or a halogen, the gap in r²SCAN was typically 30 to 50% narrower than HSE06's, which may itself be too wide."], "structure": {"cell": {"a": 6.608, "b": 6.543, "c": 9.057}, "sites": [["K", "4e", 0, 0.25, 0.625], ["Rh", "4c", 0.25, 0.25, 0.25], ["Sn", "4a", 0, 0, 0], ["O", "8h", 0, 0.0559, 0.2276], ["O", "8i", 0.2026, 0.25, 0.0213]], "relaxed_in": "r²SCAN", "starting_structure": "a guess, made by putting other elements into a structure that a learned potential had relaxed, and scaling its cell"}, "values": {"refractive_index_at_long_wavelengths": 2.11, "electronic_permittivity": 4.45, "refractive_index_at_589_nm": 2.19, "refractive_index_at_589_nm_by_polarisation": {"along a": 2.32, "along b": 2.09, "along c": 2.16}, "birefringence_at_long_wavelengths": 0.18, "birefringence_at_589_nm": 0.234, "abbe_number": 17, "onset_of_direct_absorption_at_1_per_μm_eV": 3.3, "onset_above_band_gap_eV": 0.22, "onset_of_direct_absorption_at_10_per_μm_eV": 3.84, "direct_absorption_at_589_nm_per_μm": 0, "efficiency_of_an_ideal_solar_cell_0.5_μm_thick_by_direct_absorption_percent": 2.3}, "ground_state": {"method": "r²SCAN", "program": "dft", "energy_above_hull_meV_per_atom": 135, "magnetic_order": "none"}, "notes_on_the_results": {"notes": ["Every transition is moved up by 1.44 eV, which makes the least direct gap 3.16 eV, as in HSE06. The band gap in HSE06 is 3.07 eV, and without phonons nothing is absorbed between the two.", "The transition across r²SCAN's least direct gap, at the zone-boundary point k = (0, 0, 1), is forbidden or nearly so: its Kane energy 2|p|²/m is under 0.01 eV. The first transition at that point whose mean Kane energy is 1 eV or more lies 1.60 eV higher.", "Some polarisation reaches 1 per μm at 3.23 eV, and at 3.60 eV all of them do, a spread of 0.37 eV. By axis, it is first reached at 3.23 eV along a, 3.60 eV along b and 3.42 eV along c.", "Up to 10 eV, the mean ε₂, smoothed by 0.1 eV, has peaks of 7.1 at 6.1 eV and 5.0 at 7.5 eV.", "Sunlight (AM1.5G) offers 1.5 mA/cm² above the band gap of 3.07 eV, of which a film 500 nm thick on a mirror, with no reflection at its front, absorbs 0.9 by direct transitions. With only the radiative loss of a perfect absorber with that gap, a film's efficiency would be 2.3%."]}, "run_times": {"this_property": ["HSE06 single point with band energies (14 atoms, 48 k-points, bands at 6 k-points): 45 s on 16 vCPUs (Intel Xeon).", "r²SCAN single point with independent-particle optics (14 atoms, 108 k-points, 117 bands, k·p interpolation between the k-points): 60 s on 4 vCPUs (Intel Xeon).", "r²SCAN single point with independent-particle optics (14 atoms, 108 k-points, 1 k-point for the optics, 31 empty bands): 21 s on 4 vCPUs (Intel Xeon).", "Together these used 17 vCPU-minutes."]}}